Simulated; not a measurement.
{"series": "Loss of OMe from Ta(OMe)Z4 as a radical, in the gas", "what_changes": "the ligand Z, which stays", "about": "These values are gathered from the members' own records, and the series may have further members that aren't given here. A pair of members is compared in the methods that have both. The methods disagree on it if two put it in opposite orders, each by more than any stated margin, and it's otherwise too close to tell if one is within that margin. Signs are counted likewise. A percentage is null where the mean size is within the margin. Agreement between methods doesn't show that they're right.", "quantities": [{"quantity": "the reaction's enthalpy at 298 K, in kJ/mol", "methods_and_checks": ["Single points, in Gaussian bases, on PBE0-D3(BJ) structures, with shared vibrational and spin–orbit terms. CCSD(T) is in a triple-zeta basis, with MP2's correction to quadruple zeta. A member may never have been made. The check that follows covers only the members that are marked as within it. On 30 measured transition metals' bond enthalpies (nearly all to F, Cl or methyl, and none of them to Zr or Hf), ωB97M-V is off by a mean of 18 kJ/mol (4.8%), and passes the marks that were set beforehand."], "members": [{"member": "TaCl4(OMe) (Z = Cl)", "note": "ωB97M-V's reaction energy is 27 kJ/mol below CCSD(T)'s 418 (both electronic), so the main value is unsure.", "ωB97M-V": 373.4, "PBE0-D3(BJ)": 371.1, "r²SCAN-D4": 379.1, "ωB97M(2)": 396.1, "CCSD(T)": 400.6}, {"member": "Ta(OMe)5 (Z = OMe, methoxo)", "ωB97M-V": 421.5, "PBE0-D3(BJ)": 406.6, "r²SCAN-D4": 409.7, "ωB97M(2)": 433.9, "CCSD(T)": 440.3}], "agreement": {"margin": 4.0, "all methods": {"on_each_member's_sign": {"agree": 2, "disagree": 0}, "on_each_pair's_order": {"agree": 1, "disagree": 0}}, "PBE0-D3(BJ) against ωB97M-V": {"on_each_member's_sign": {"agree": 2, "disagree": 0}, "on_each_pair's_order": {"agree": 1, "disagree": 0}, "mean_difference": -8.6, "mean_absolute_difference_as_percent_of_the_mean_size": 2.2, "mean_absolute_difference_in_changes_between_members_as_percent_of_their_mean_size": 26.2}, "r²SCAN-D4 against ωB97M-V": {"on_each_member's_sign": {"agree": 2, "disagree": 0}, "on_each_pair's_order": {"agree": 1, "disagree": 0}, "mean_difference": -3.05, "mean_absolute_difference_as_percent_of_the_mean_size": 2.2, "mean_absolute_difference_in_changes_between_members_as_percent_of_their_mean_size": 36.4}, "ωB97M(2) against ωB97M-V": {"on_each_member's_sign": {"agree": 2, "disagree": 0}, "on_each_pair's_order": {"agree": 1, "disagree": 0}, "mean_difference": 17.6, "mean_absolute_difference_as_percent_of_the_mean_size": 4.4, "mean_absolute_difference_in_changes_between_members_as_percent_of_their_mean_size": 21.4}, "CCSD(T) against ωB97M-V": {"on_each_member's_sign": {"agree": 2, "disagree": 0}, "on_each_pair's_order": {"agree": 1, "disagree": 0}, "mean_difference": 23.0, "mean_absolute_difference_as_percent_of_the_mean_size": 5.8, "mean_absolute_difference_in_changes_between_members_as_percent_of_their_mean_size": 17.5}}}, {"quantity": "the length of the bond that breaks, in Å", "methods_and_checks": ["Relaxed in PBE0-D3(BJ), in the DFT code. On 33 measured gas-phase bond lengths, PBE0-D3(BJ) is off by a mean of 0.009 Å (0.5%), and passes the marks that were set beforehand."], "members": [{"member": "TaCl4(OMe) (Z = Cl)", "PBE0-D3(BJ)": 1.842}, {"member": "Ta(OMe)5 (Z = OMe, methoxo)", "PBE0-D3(BJ)": 1.918}]}]}